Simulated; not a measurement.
{"formula": "MgZn5Al", "space_group": "Pnma", "property": "relaxed structure and formation energy", "method": {"name": "r²SCAN", "program": "dft", "known_error": "On alloys and other crystals with few anions or none in our tests, it missed measured formation enthalpies by 0.05 eV per atom and volumes by 1.5% on average. Its competing phases and elements may have used any of our builds. Put on one zero, their energies agreed within 0.13 meV per atom in nine of ten, but about one magnetic run in fifty ended in another state."}, "notes": ["A learned potential took the relaxation's first steps, and DFT finished it. No distortion of lower symmetry was looked for, except any that an order of spins or orbitals brings, so the crystal may be unstable against one.", "The hull is built from a list of measured and predicted phases of these elements, in the same method. Most of those were relaxed by a learned potential and then loosely by DFT, which in a few left the potential's cell as it was.", "The states at the Fermi level are averaged over about 0.1 eV.", "A label such as Zn1 counts that element's sites, in the structure's order.", "The formation energy is relative to hcp Mg, hcp Zn and fcc Al.", "Our list of phases has no other structure of this formula, so none was compared."], "structure": {"cell": {"a": 8.198, "b": 5.123, "c": 10.467}, "sites": [["Mg", "4c", 0.2419, 0.25, 0.0632], ["Zn", "4c", 0.0981, 0.25, 0.5189], ["Zn", "4c", 0.1889, 0.25, 0.7553], ["Zn", "4c", 0.4412, 0.25, 0.5901], ["Zn", "8d", 0.0637, 0.0085, 0.309], ["Al", "4c", 0.3627, 0.25, 0.3581]], "relaxed_in": "r²SCAN", "before_relaxation": {"source": "a calculated one from the Alexandria database", "space_group": "Pnma", "cell": {"a": 8.293, "b": 5.251, "c": 10.573}, "sites": [["Mg", "4c", 0.241, 0.25, 0.0656], ["Zn", "4c", 0.1003, 0.25, 0.5197], ["Zn", "4c", 0.1928, 0.25, 0.7587], ["Zn", "4c", 0.4444, 0.25, 0.587], ["Zn", "8d", 0.059, 0.0099, 0.308], ["Al", "4c", 0.3581, 0.25, 0.3563]]}}, "values": {"formation_energy_eV_per_atom": -0.03, "energy_above_hull_meV_per_atom": 46, "cohesive_energy_eV_per_atom": 1.84, "band_gap_eV": 0.0, "states_at_fermi_level_per_eV_per_atom": 0.26, "unenhanced_sommerfeld_coefficient_mJ_per_K2_per_mol_of_atoms": 0.61, "density_g_per_cm3": 5.71, "volume_Å3_per_atom": 15.7, "magnetic_order": "none", "dimensions_of_bonding": 3, "is_polar": false, "nearest_neighbours_Å": {"Zn–Zn": 2.47, "Zn–Al": 2.51, "Mg–Zn": 2.92}, "neighbours": {"Mg": "15 Zn at 2.92 to 3.37 Å and 4 Al (1 at 3.22, 1 at 3.24 and 2 at 3.45 Å)", "Zn1": "8 Zn at 2.54 to 3.05 Å, 1 Al at 2.75 Å and 3 Mg (2 at 2.92 and 1 at 3.04 Å)", "Zn2": "7 Zn at 2.49 to 2.70 Å, 2 Al at 2.81 Å and 3 Mg (1 at 3.25 and 2 at 3.31 Å) [distorted icosahedron]", "Zn3": "3 Al (1 at 2.51 and 2 at 3.07 Å), 5 Zn at 2.60 to 2.91 Å and 3 Mg (1 at 2.94 and 2 at 2.98 Å)", "Zn4": "7 Zn at 2.47 to 2.65 Å, 2 Al at 2.70 and 2.79 Å and 3 Mg (2 at 3.21 and 1 at 3.37 Å) [distorted icosahedron]", "Al": "10 Zn at 2.51 to 3.07 Å and 4 Mg (1 at 3.22, 1 at 3.24 and 2 at 3.45 Å)"}, "lowest_mixture_of_other_formulas": [{"formula": "Mg2Zn11", "space_group": "Pm-3", "share_of_atoms": 0.796, "formation_energy_eV_per_atom": -0.084, "structure_is_from": "the Materials Project"}, {"formula": "Al", "share_of_atoms": 0.143}, {"formula": "MgZn2", "space_group": "P6_3/mmc", "share_of_atoms": 0.061, "formation_energy_eV_per_atom": -0.165, "structure_is_from": "the Materials Project"}], "energy_above_that_mixture_meV_per_atom": 46}, "notes_on_the_results": {"notes": ["No lower state came from starting with parallel spins."]}, "run_times": {"relaxation_and_ground_state": ["The learned potential PET-MAD, first guess at the structure, which DFT may not use (28 atoms): 14 s on 4 vCPUs (Intel Xeon).", "r²SCAN single point (28 atoms, 24 k-points, spin-polarised): 56 s on 4 vCPUs (Intel Xeon).", "r²SCAN single point, 4 runs (28 atoms): from 7 s (90 k-points, light settings) to 29 s (200 k-points) on 16 vCPUs (Intel Xeon), summing to 72 s.", "r²SCAN relaxation, 2 runs (28 atoms): 25 s (96 k-points, 6 steps) and 36 s (200 k-points, 4 steps) on 16 vCPUs (Intel Xeon).", "r²SCAN single point with band energies (28 atoms, 108 k-points, bands at 116 k-points): 53 s on 16 vCPUs (Intel Xeon).", "Together these used 54 vCPU-minutes."]}}